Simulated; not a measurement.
{"title": "On fluorinated α-Al₂O₃(0001), with 15.3 F per nm², one Al atom takes 2 NH₂ in exchange for the surface's halide", "sort": "ligand exchange", "process": "A model of a step in thermal atomic layer etching. Materials and reagents are varied systematically, so this pair needn't be a known or workable etch.", "surface": "fluorinated α-Al₂O₃(0001), with 15.3 F per nm². The reacting atom is one of the top Al atoms, chosen for its bonds to F. It starts with 3 O and 3 F as neighbours, of which no F is terminal.", "notation": "Each energy is that of its equation's right side less the left, so it's negative where energy is released. What isn't in square brackets is a gas.", "series": [{"series": "On fluorides and fluorinated surfaces, a metal atom takes 2 NH₂ in exchange for the surface's halide", "what_changes": "the surface", "here": "fluorinated α-Al₂O₃(0001), with 15.3 F per nm²"}, {"series": "On fluorinated α-Al₂O₃(0001), with 15.3 F per nm², one Al atom takes 2 of an anionic ligand in exchange for the surface's halide", "what_changes": "the ligand", "here": "NH₂"}, {"series": "On fluorinated α-Al₂O₃(0001), with 15.3 F per nm², one Al atom takes one NH₂ after another", "what_changes": "their number", "here": 2}], "method": {"slab": "The slab was cut from the bulk crystal, with 4 Al–O₃–Al layers, of which the lowest is held. Each outer Al and its three O were replaced by three F. Its back has the same ending, which is held too. For this record DFT relaxed all but the 28 held atoms of the slab's 126 (Al₄₂O₄₂F₄₂), in a periodic cell of 12.58 by 12.58 Å at 120° (1.37 nm²) that is 25 Å high.", "dft": "Plane-wave PAW DFT in our DFT code, with a cutoff of 570 eV (around which the plane waves fade out), the Γ point alone, Gaussian smearing of 0.02 eV and a dipole correction. Each gas is one molecule in a box, at the same cutoff. Structures were converged on r²SCAN+rVV10's own forces, to 0.03 eV/Å unless a doubt says otherwise, by our optimiser, in which a learned potential only chooses the next point. Each energy is then a single point with a search for lower electronic states, magnetic ones included. The values in HSE06-D3(BJ), rev-vdW-DF2, RPBE and ωB97M-V are such single points on r²SCAN+rVV10's structures, and not those methods' own minima or saddles. RPBE has no dispersion term, so can put a state that dispersion binds, as it does a large adsorbed molecule, far too high. The values on a finer k-mesh are single points on the same structures.", "search": "Each changed surface was searched with the potential PET-MAD-S 1.6, learned from r²SCAN without spin, with D3(BJ) added, in 144 to 480 relaxations from random starts, short hot dynamics, ligands placed anew and hops of anions. Only forms in which every ligand is whole and bonded to the reacting atom, and no other metal atom has moved by over 1.6 Å, were counted. Those counts include a deeper search, from new starts and with more moves of anions, for the surface with 2 NH₂ on its Al atom and 2 F fewer and the surface without its Al atom and 3 F. The vacancy was also searched without the limit on moves, which gained 0.1 eV at most. Molecules' shapes and spins were searched with the learned potential OrbMol-v2. DFT relaxed the lowest one or few of each, and its own lowest is given. A lower form may exist."}, "known_errors": ["This sort missed our check against the temperatures at which chlorosilanes and TiCl₄ begin to etch fluoride powders, which tests only an order. Over 17 cases, the energy of an atom's whole removal from one flat face in r²SCAN+rVV10 put 28 of 38 like pairs (74%) in the measured order, where the mark was 75% and chance gives 50%. Those cases rest on seven slabs, and no other ligand or sort of surface was tested.", "A search with twice the effort and another seed led DFT to a form of one of the changed surfaces over 0.1 eV lower in 11 of 46 repeated cases (by up to 1.33 eV). Those repeats were made without any deeper search. On halides, slabs with 1.5 to 2.1 times the atoms changed 12 cases' energies by 0.076 eV on average (2.1% of their mean size), and by at most 0.22. VASP, on the same structures and where it found the same total moments, changed 26 cases' energies by 0.035 eV on average (1.3% of their mean size), and by at most 0.18. A finer k-mesh changed 24 cases' energies by 0.007 eV on average (0.2% of their mean size), and by at most 0.08.", "With two or more ligands on the atom, one search alone can miss a far lower form. ", "Molecules and crystals passed our check of the changes between like cases, against measured or tabulated enthalpies, which include the vibrations that these energies lack. r²SCAN+rVV10's mean errors, with their shares of the enthalpies' mean size, were 0.17 eV (5%) for 19 sublimations of halides, 0.10 eV (9%) for 13 gaseous dimers and adducts, 0.31 eV (33%) for 9 gas reactions that each exchange two to four F for Cl (half of it from InF₃ alone) and 0.33 eV (35%) for 4 reactions that form gaseous acetylacetonates. In the first two groups its values mostly lie above the enthalpies. On r²SCAN+rVV10's structures the four shares were 4, 8, 50 and 52% in HSE06-D3(BJ); 11, 10, 39 and 46% in rev-vdW-DF2; 43, 42, 41 and 53% in RPBE; 4, 5, 35 and 24% in ωB97M-V.", "Energies are electronic ones, extrapolated to no smearing, with no zero-point, thermal or entropy terms and no spin–orbit coupling. They hold for this slab and coverage, and the slab's size wasn't varied for this case.", "These are differences between minima. No barrier was calculated, nor any decomposition of the ligands, and each gas is the one written molecule, though some would condense or form larger ones."], "doubts": ["Its metal atoms are sixfold, under a closed layer of bridging F, so it's probably far less reactive than a rough fluorinated surface."], "values": [{"quantity": "energy to take up the last ligand from its acid", "definition": "[the surface with 1 NH₂ on its Al atom and 1 F fewer] + NH₃ → [the surface with 2 NH₂ on its Al atom and 2 F fewer] + HF", "eV": {"r²SCAN+rVV10": 0.97, "HSE06-D3(BJ)": 0.79, "rev-vdW-DF2": 0.88, "RPBE": 1.09, "ωB97M-V": 0.88, "r²SCAN+rVV10 on a finer k-mesh": 0.97}, "agreement": "The 4 methods with dispersion agree on the sign, and span 0.18 eV, or 19% of r²SCAN+rVV10's value. RPBE, without dispersion, has the same sign as r²SCAN+rVV10."}, {"quantity": "energy for the atom to leave with its ligands", "definition": "[the surface with 2 NH₂ on its Al atom and 2 F fewer] → [the surface without its Al atom and 3 F] + AlF(NH₂)₂", "eV": {"r²SCAN+rVV10": 4.97, "HSE06-D3(BJ)": 4.94, "rev-vdW-DF2": 4.23, "RPBE": 2.3, "ωB97M-V": 4.89, "r²SCAN+rVV10 on a finer k-mesh": 4.97}, "agreement": "The 4 methods with dispersion agree on the sign, and span 0.74 eV, or 15% of r²SCAN+rVV10's value. RPBE, without dispersion, has the same sign as r²SCAN+rVV10."}, {"quantity": "energy for the atom to leave as its plain halide", "definition": "[the starting surface] → [the surface without its Al atom and 3 F] + AlF₃", "eV": {"r²SCAN+rVV10": 4.86, "HSE06-D3(BJ)": 4.6, "rev-vdW-DF2": 4.01, "RPBE": 2.45, "ωB97M-V": 4.67, "r²SCAN+rVV10 on a finer k-mesh": 4.86}, "agreement": "The 4 methods with dispersion agree on the sign, and span 0.85 eV, or 17% of r²SCAN+rVV10's value. RPBE, without dispersion, has the same sign as r²SCAN+rVV10."}, {"quantity": "energy of the whole removal from this site", "definition": "[the starting surface] + 2 NH₃ → [the surface without its Al atom and 3 F] + AlF(NH₂)₂ + 2 HF", "eV": {"r²SCAN+rVV10": 6.75, "HSE06-D3(BJ)": 6.36, "rev-vdW-DF2": 5.83, "RPBE": 4.31, "ωB97M-V": 6.48, "r²SCAN+rVV10 on a finer k-mesh": 6.75}, "agreement": "The 4 methods with dispersion agree on the sign, and span 0.92 eV, or 14% of r²SCAN+rVV10's value. RPBE, without dispersion, has the same sign as r²SCAN+rVV10."}], "notes": ["In the search for the surface with 2 NH₂ on its Al atom and 2 F fewer, the learned potential met a form 0.11 eV below its own lowest, in which a ligand was no longer bonded to the reacting atom, and which DFT didn't calculate. That form was passed over, so the state may be metastable."], "states": {"about": "All of these are r²SCAN+rVV10's, unless a key names another method. An atom's number is its place in the cell, and a bonded neighbour is any atom within about 1.3 times the sum of the covalent radii. A slab's gap and edges are those of the whole thin slab at its k-points, surface states and underside included, so they aren't the material's own. Where a molecule has no bound empty level, its LUMO is a state of its box. The dipole is the whole cell's, and is positive where its positive end is on top. Numbers differ from state to state. Positions are those of the reacting atom, its ligands and their bonded neighbours, or of the atoms around a vacancy, with the vacuum along +z.", "each": [{"state": "the starting surface", "formula": "Al₄₂O₄₂F₄₂", "bonded_neighbours_Å": {"Al104": "F113 1.76, F116 1.76, F120 1.76, O79 1.92, O74 1.92, O73 1.92"}, "bonds_that_tie_it_to_the_surface_Å": {"Al104": [1.76, 1.76, 1.76, 1.92, 1.92, 1.92]}, "bader_charges_e": {"Al104": 2.62}, "gap_eV": {"r²SCAN+rVV10": 7.71, "HSE06-D3(BJ)": 8.7}, "band_edges_from_the_vacuum_eV": {"r²SCAN+rVV10": {"highest_filled": -9.32, "lowest_empty": -1.61}, "HSE06-D3(BJ)": {"highest_filled": -10.19, "lowest_empty": -1.5}}, "dipole_e_Å": -0.04, "positions_Å": "O73 1.11 0.96 10.24; O74 0.28 -1.44 10.24; O79 -1.39 0.48 10.24; Al104 0.00 0.00 11.48; F113 1.52 -0.31 12.31; F116 -1.03 -1.15 12.31; F120 -0.49 1.47 12.31"}, {"state": "the surface with 1 NH₂ on its Al atom and 1 F fewer", "formula": "Al₄₂NH₂O₄₂F₄₁", "bonded_neighbours_Å": {"Al104": "F116 1.77, F113 1.78, N126 1.86, O73 1.94, O74 1.94, O79 1.95"}, "bonds_that_tie_it_to_the_surface_Å": {"Al104": [1.77, 1.78, 1.94, 1.94, 1.95]}, "ligands'_bonds_to_metal_atoms_Å": ["NH₂: N126–Al92 1.95, N126–Al104 1.86"], "rise_from_its_starting_place_Å": 0.04, "bader_charges_e": {"Al104": 2.6, "N126": -1.6, "sum over the ligands": -0.79}, "gap_eV": {"r²SCAN+rVV10": 7.16, "HSE06-D3(BJ)": 8.12}, "dipole_e_Å": 0.21}, {"state": "the surface with 2 NH₂ on its Al atom and 2 F fewer", "formula": "Al₄₂N₂H₄O₄₂F₄₀", "bonded_neighbours_Å": {"Al104": "F113 1.79, N128 1.87, N125 1.88, O79 1.97, O73 1.97, O74 1.98"}, "bonds_that_tie_it_to_the_surface_Å": {"Al104": [1.79, 1.97, 1.97, 1.98]}, "ligands'_bonds_to_metal_atoms_Å": ["NH₂: N125–Al92 1.94, N125–Al104 1.88", "NH₂: N128–Al96 1.93, N128–Al104 1.87"], "rise_from_its_starting_place_Å": 0.1, "bader_charges_e": {"Al104": 2.58, "N125": -1.6, "N128": -1.6, "sum over the ligands": -1.6}, "gap_eV": {"r²SCAN+rVV10": 6.63, "HSE06-D3(BJ)": 7.53}, "band_edges_from_the_vacuum_eV": {"r²SCAN+rVV10": {"highest_filled": -7.7, "lowest_empty": -1.07}, "HSE06-D3(BJ)": {"highest_filled": -8.51, "lowest_empty": -0.99}}, "dipole_e_Å": 0.42, "positions_Å": "O73 1.12 0.97 10.26; O74 0.28 -1.44 10.26; O79 -1.39 0.48 10.27; Al92 -1.77 2.09 11.20; Al96 -0.91 -2.59 11.20; Al104 0.01 0.01 11.57; F113 1.60 -0.38 12.29; N125 -0.40 1.59 12.48; H126 -0.82 1.47 13.40; H127 0.35 2.25 12.61; N128 -1.08 -1.19 12.52; H129 -0.72 -1.52 13.40; H130 -2.02 -0.85 12.70"}, {"state": "NH₃", "formula": "NH₃", "bonded_neighbours_Å": {"H1": "N2 1.01"}, "bader_charges_e": {"H1": 0.35, "N2": -1.05}}, {"state": "HF", "formula": "HF", "bonded_neighbours_Å": {"H1": "F2 0.92"}, "bader_charges_e": {"H1": 0.72, "F2": -0.72}}, {"state": "the surface without its Al atom and 3 F", "formula": "Al₄₁O₄₂F₃₉", "bonded_neighbours_Å": {"O74": "Al96 1.75, Al70 1.79, Al62 1.88", "O79": "Al92 1.75, Al69 1.79, Al62 1.88", "O73": "Al95 1.75, Al67 1.79, Al62 1.88", "Al96": "O74 1.75, O78 1.82, O83 1.86, F112 1.85, F118 1.86", "Al92": "O79 1.75, O76 1.82, O82 1.86, F106 1.85, F116 1.86", "Al95": "O73 1.75, O81 1.82, O88 1.86, F115 1.85, F111 1.86", "F116": "Al103 1.78, Al92 1.86", "F111": "Al99 1.78, Al95 1.86"}, "gap_eV": {"r²SCAN+rVV10": 6.72, "HSE06-D3(BJ)": 7.78}, "dipole_e_Å": 0.28, "positions_Å": "O73 7.45 11.89 10.23; O74 6.58 9.39 10.23; O79 4.84 11.39 10.23; Al92 4.46 12.93 10.98; Al95 8.96 11.46 10.98; Al96 5.44 8.29 10.98; F111 8.82 12.80 12.26; F116 3.37 12.13 12.26"}, {"state": "AlF(NH₂)₂", "formula": "AlN₂H₄F", "bonded_neighbours_Å": {"Al1": "F2 1.65, N3 1.76, N6 1.76"}, "bader_charges_e": {"Al1": 2.52, "F2": -0.89, "N3": -1.59, "N6": -1.59}, "homo_lumo_gap_eV": {"r²SCAN+rVV10": 5.32, "HSE06-D3(BJ)": 5.86}, "positions_Å": "Al1 8.04 7.89 7.78; F2 8.21 7.36 6.23; N3 6.87 7.07 8.81; H4 6.66 7.29 9.76; H5 6.29 6.30 8.50; N6 9.03 9.23 8.32; H7 9.70 9.70 7.74; H8 9.02 9.64 9.23"}, {"state": "AlF₃", "formula": "AlF₃", "bonded_neighbours_Å": {"Al1": "F4 1.63, F3 1.63, F2 1.63"}, "bader_charges_e": {"Al1": 2.6, "F4": -0.87}}]}, "run_times": ["r²SCAN+rVV10 relaxation in our DFT code, with the learned potential PET-MAD choosing the steps, 5 runs (122 to 130 atoms): 31 to 108 s each on 16 vCPUs (AMD EPYC, Intel Xeon).", "r²SCAN+rVV10 single point in our DFT code, with a search for lower electronic states, 10 runs (122 to 130 atoms): 44 to 237 s each on 16 vCPUs (AMD EPYC, AMD EPYC 9755, Intel Xeon, Intel Xeon 6975P-C).", "search for low forms with the learned potential PET-MAD and D3(BJ), 7 runs (122 to 130 atoms): 887 to 4,270 s each on 16 vCPUs (AMD EPYC, Intel Xeon).", "search for low forms with the learned potential PET-MAD and D3(BJ) (126 atoms): 1,660 s on 32 vCPUs (Intel Xeon).", "rev-vdW-DF2 single point in our DFT code, with a search for lower electronic states, 5 runs (122 to 130 atoms): 33 to 85 s each on 16 vCPUs (AMD EPYC, AMD EPYC 9755, Intel Xeon).", "RPBE single point in our DFT code, with a search for lower electronic states, 5 runs (122 to 130 atoms): 27 to 108 s each on 16 vCPUs (AMD EPYC, Intel Xeon, Intel Xeon 6975P-C).", "HSE06-D3(BJ) single point in our DFT code, with a search for lower electronic states, 3 runs (122 to 126 atoms): 11 to 13 s each on one H200.", "ωB97M-V single point in our DFT code, with a search for lower electronic states, 3 runs (122 to 126 atoms): 25 to 26 s each on one H200.", "HSE06-D3(BJ) single point in our DFT code, with a search for lower electronic states (128 atoms): 300 s on 16 vCPUs (AMD EPYC 9755).", "ωB97M-V single point in our DFT code, with a search for lower electronic states (128 atoms): 898 s on 16 vCPUs (Intel Xeon).", "HSE06-D3(BJ) single point in our DFT code, with a search for lower electronic states (130 atoms): 14 s on one H100.", "ωB97M-V single point in our DFT code, with a search for lower electronic states (130 atoms): 26 s on one H100.", "search for a molecule's low forms with the learned potential OrbMol-v2, 4 runs (2 to 8 atoms): 16 to 31 s each on 8 vCPUs (AMD EPYC, Intel Xeon).", "r²SCAN+rVV10 relaxation of a molecule in our DFT code, with the learned potential OrbMol-v2 choosing the steps, 4 runs (2 to 8 atoms): 12 to 25 s each on 16 vCPUs (AMD EPYC, Intel Xeon).", "r²SCAN+rVV10 single point of a molecule in our DFT code, with a search for lower electronic states, 8 runs (2 to 8 atoms): 27 to 111 s each on 8 vCPUs (AMD EPYC, Intel Xeon).", "rev-vdW-DF2 single point of a molecule in our DFT code, with a search for lower electronic states, 4 runs (2 to 8 atoms): 18 to 50 s each on 8 vCPUs (AMD EPYC, Intel Xeon).", "RPBE single point of a molecule in our DFT code, with a search for lower electronic states, 4 runs (2 to 8 atoms): 9 to 29 s each on 8 vCPUs (AMD EPYC, Intel Xeon).", "HSE06-D3(BJ) single point of a molecule in our DFT code, with a search for lower electronic states, 4 runs (2 to 8 atoms): 19 to 60 s each on 8 vCPUs (AMD EPYC, Intel Xeon).", "ωB97M-V single point of a molecule in our DFT code, with a search for lower electronic states, 4 runs (2 to 8 atoms): 63 to 488 s each on 8 vCPUs (AMD EPYC, Intel Xeon)."]}